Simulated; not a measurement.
{"material": "amorphous As₃₁Sb₂₈Si₇Se₃₄", "family": "infrared chalcogenide glasses", "design": {"base": "Se", "second": "Sb", "second_percent": 28, "third": "As", "third_percent": 31, "fourth": "Si", "fourth_percent": 7}, "nominal_atomic_percent": {"As": 31.0, "Sb": 28.0, "Se": 34.0, "Si": 7.0}, "method": "One cell of this glass, which learned potentials quenched from the melt and DFT then relaxed. One cell's values scatter about the glass's. The melts were cooled under a load, which was chosen to bring six trial glasses near their measured densities. So fast a quench leaves more disorder than a real glass has, and the composition may really crystallise or unmix. VASP then calculated the cells in r²SCAN+rVV10 at one k-point, without spin. A cell counts as relaxed if no force is over 0.15 eV/Å. A learned potential proposes how the ions follow a strain or a field, and directions in which it slides are pinned. That can leave one cell's modulus a fifth too high. The moduli are Voigt's averages, an upper bound. Neighbours are counted within 0.4 Å of the sum of their covalent radii but not across four-membered rings, and their means are over the atoms. The mean bond length averages each kind of bond's median. The formation energy is from the elements' crystals and molecules, whose runs had their own cutoff and k-meshes, with no correction. The electrons' responses are plain r²SCAN's. The spectrum is of independent electrons on a finer mesh, with the empty bands raised by HSE06's shift. Tauc's line is fitted where α is 100,000 to 400,000 per cm. The index is at 1550 nm, from that spectrum alone. The index leaves out the defects' absorption, below the Tauc gap or under 0.25 eV in r²SCAN. A nearly gapless cell's index can be a fifth from the others'.", "check_against_measurements": {"summary": "Against measurements on chalcogenide films and glasses, this method's mean error, and its root-mean-square error in a change, were: density 3% low and 4% (32 cases, and 1 with no value); Young's modulus 14% low and 20% (32 cases); index 7% high and 11% (18 cases); dielectric constant κ 4% high and 24% (8 cases, and 2 with no value); Tauc gap 22% low and 29% (27 cases). Over amorphous materials of all sorts, they were 1% high and 2% for 50 bond lengths, and 1% high and 13% for 53 coordination numbers. Between like materials the Tauc gap did no better than predicting no change. There were too few cases to judge dielectric constant κ. No formation energy or thermal conductivity was compared.", "properties": {"density": {"bar": "met", "least_change_taken_as_resolved": "10%"}, "Young's modulus": {"bar": "missed, with an error in a change of 20%, against a bar of 13% and 44% for predicting no change", "least_change_taken_as_resolved": "22%"}, "refractive index": {"bar": "missed, with an error in a change of 11%, against a bar of 3.5% and 22% for predicting no change", "least_change_taken_as_resolved": "13%"}, "mean bond length": {"bar": "missed, with an error in a change of 2.7% among films, against a bar of 2% and 22% for predicting no change", "least_change_taken_as_resolved": "4%"}, "mean coordination number": {"bar": "missed, with an error in a change of 13% (15% among films), against a bar of 10% and 69% for predicting no change", "least_change_taken_as_resolved": "17%"}}, "failed": {"Tauc gap, between like materials": "an error in a change of 29%, against a bar of 9% and 24% for predicting no change"}}, "atoms_in_the_cell": {"As": 32, "Sb": 28, "Se": 35, "Si": 7}, "density_g_per_cm3": 4.825, "youngs_modulus_gpa": 15.99, "mean_coordination": 2.784, "mean_bond_length_angstrom": 2.555, "formation_energy_ev_per_atom": -0.071, "refractive_index": 3.769, "tauc_gap_ev": 0.857, "bulk_modulus_gpa": 14.896, "shear_modulus_gpa": 6.052, "hse06_gap_between_levels_at_gamma_ev": 0.837, "failures": ["It gave no response to a field. Its Born charges missed their sum rule by over 0.1 e an atom, as a stalled run's can, and it is left out."], "structure_from_the_learned_potential": {"cubic_cell_side_angstrom": 14.272, "positions_angstrom": {"As": [[1.538, 10.823, 4.123], [9.563, 14.191, 3.924], [11.39, 14.245, 7.669], [11.081, 0.415, 11.486], [12.892, 1.216, 9.167], [10.87, 2.701, 12.224], [9.742, 11.808, 12.447], [7.723, 11.494, 13.736], [6.875, 12.714, 7.978], [13.775, 2.134, 7.067], [0.616, 0.326, 5.768], [9.249, 0.618, 0.459], [8.242, 12.859, 1.463], [4.078, 10.796, 4.318], [12.382, 7.668, 1.721], [13.7, 12.345, 2.732], [8.587, 13.673, 11.32], [1.564, 13.005, 7.437], [12.935, 13.306, 4.978], [6.065, 12.807, 10.777], [14.159, 7.213, 12.813], [11.027, 13.574, 13.654], [12.493, 8.653, 11.748], [0.735, 10.809, 6.545], [11.39, 2.052, 6.353], [11.083, 9.599, 0.856], [9.771, 8.572, 4.133], [7.518, 0.835, 13.053], [9.047, 13.979, 8.776], [2.797, 12.921, 4.47], [11.176, 10.504, 4.661], [11.75, 1.03, 4.141]], "Sb": [[5.899, 5.058, 0.791], [9.645, 12.368, 5.86], [5.443, 0.991, 9.849], [12.011, 4.817, 4.744], [8.031, 8.709, 6.301], [10.041, 10.024, 8.314], [11.04, 11.858, 2.351], [6.667, 7.749, 9.256], [0.104, 13.355, 9.699], [5.689, 13.694, 1.631], [11.107, 3.748, 9.787], [7.987, 2.181, 9.049], [13.563, 9.555, 9.464], [12.388, 5.621, 14.121], [5.037, 10.81, 1.789], [7.647, 1.553, 4.907], [7.003, 11.353, 5.538], [5.027, 4.551, 11.174], [1.954, 4.01, 8.207], [12.459, 7.675, 4.417], [12.985, 10.622, 13.468], [2.862, 9.166, 7.069], [10.675, 6.519, 10.587], [0.245, 0.373, 1.594], [8.383, 9.123, 0.432], [0.376, 8.776, 0.752], [6.525, 5.08, 6.322], [8.265, 3.068, 11.83]], "Se": [[4.301, 10.772, 8.569], [0.093, 2.993, 12.505], [11.84, 8.15, 7.981], [5.251, 0.064, 7.408], [6.474, 6.65, 11.645], [0.613, 13.683, 13.431], [2.74, 5.619, 11.871], [8.977, 4.875, 5.29], [2.286, 7.961, 9.405], [13.035, 5.414, 10.41], [5.796, 14.154, 4.252], [4.42, 4.051, 2.692], [11.812, 11.521, 9.589], [14.265, 3.738, 3.931], [1.726, 11.065, 11.382], [7.611, 9.878, 2.78], [0.617, 5.991, 7.006], [1.231, 4.94, 0.968], [2.139, 0.683, 10.328], [8.534, 9.272, 10.327], [4.701, 9.508, 12.146], [3.008, 3.532, 5.861], [7.814, 6.25, 2.078], [4.351, 7.184, 0.899], [2.683, 0.082, 2.513], [7.518, 2.671, 2.544], [7.984, 5.667, 8.402], [10.087, 6.168, 13.147], [5.95, 7.426, 5.401], [10.939, 4.091, 2.459], [2.179, 6.832, 3.914], [4.61, 13.236, 12.803], [2.547, 11.116, 0.659], [4.454, 4.876, 8.65], [3.339, 2.192, 13.542]], "Si": [[3.061, 5.762, 2.1], [1.978, 4.026, 13.284], [8.785, 4.469, 3.08], [1.546, 1.225, 12.457], [1.431, 5.016, 5.117], [3.299, 9.748, 10.349], [3.455, 11.296, 12.901]]}}, "structure_relaxed_by_dft": {"cubic_cell_side_angstrom": 14.45, "positions_angstrom": {"As": [[1.556, 11.085, 4.23], [9.785, 14.294, 4.084], [11.763, 0.127, 7.835], [11.447, 0.37, 11.481], [13.39, 1.317, 9.242], [10.978, 2.649, 12.3], [9.288, 11.822, 12.373], [7.671, 11.241, 14.078], [6.988, 13.599, 7.813], [14.11, 2.296, 7.088], [0.637, 0.403, 5.789], [9.162, 0.387, 0.223], [8.067, 12.949, 1.365], [4.076, 11.237, 4.503], [12.882, 7.81, 1.573], [13.724, 12.597, 2.891], [8.045, 13.684, 11.404], [1.69, 13.281, 7.432], [13.072, 13.559, 5.161], [6.062, 12.996, 10.12], [14.133, 7.065, 12.547], [10.776, 13.438, 13.471], [12.43, 8.692, 11.829], [0.734, 11.08, 6.62], [11.671, 2.202, 6.514], [11.558, 9.776, 0.876], [9.676, 8.774, 4.477], [7.316, 0.849, 13.151], [9.832, 14.336, 9.606], [2.68, 13.305, 4.449], [11.326, 10.596, 4.909], [11.898, 1.106, 4.29]], "Sb": [[6.339, 4.763, 0.958], [9.775, 12.569, 6.155], [5.523, 1.164, 9.891], [12.453, 5.525, 4.92], [7.946, 9.22, 6.576], [9.813, 10.393, 8.834], [11.149, 11.873, 2.548], [6.631, 7.752, 9.577], [0.237, 13.505, 9.664], [5.533, 13.884, 1.361], [11.131, 3.709, 9.841], [8.277, 2.054, 9.214], [13.418, 9.638, 9.508], [12.548, 5.644, 14.239], [5.006, 11.058, 2.009], [7.82, 1.548, 4.904], [7.013, 11.843, 5.66], [4.937, 4.494, 11.343], [2.048, 4.066, 8.2], [13.267, 8.158, 4.136], [13.332, 10.636, 13.443], [2.767, 9.334, 7.218], [10.664, 6.484, 10.67], [0.032, 0.398, 1.595], [8.949, 9.042, 0.603], [0.587, 8.557, 0.155], [6.689, 5.36, 6.363], [8.374, 3.011, 11.949]], "Se": [[4.183, 10.958, 8.754], [0.05, 2.871, 12.575], [11.509, 8.542, 8.045], [5.036, 0.56, 7.415], [6.459, 6.525, 11.882], [0.47, 13.783, 13.681], [2.579, 5.465, 11.854], [9.202, 5.073, 5.607], [2.22, 8.134, 9.535], [13.039, 5.44, 10.191], [5.901, 0.099, 4.175], [4.558, 3.643, 2.49], [11.852, 11.679, 9.964], [14.407, 3.96, 4.051], [1.715, 11.211, 11.735], [8.221, 9.959, 2.941], [0.931, 6.165, 6.952], [1.276, 4.861, 0.936], [2.281, 0.412, 10.631], [8.525, 9.096, 10.793], [4.648, 9.53, 12.288], [3.13, 3.51, 5.886], [7.666, 6.335, 2.546], [4.563, 6.708, 0.563], [2.522, 0.107, 2.383], [8.203, 2.772, 2.589], [8.0, 5.78, 8.58], [10.225, 6.143, 13.305], [5.963, 7.775, 5.729], [11.25, 4.691, 2.722], [2.672, 6.678, 3.769], [4.675, 13.219, 13.168], [2.681, 10.99, 0.875], [4.57, 4.796, 8.784], [3.273, 2.087, 13.723]], "Si": [[3.284, 5.452, 1.93], [1.912, 3.916, 13.393], [9.062, 4.743, 3.378], [1.494, 1.08, 12.652], [1.66, 5.071, 5.074], [3.216, 9.904, 10.546], [3.509, 11.326, 13.23]]}}, "run_times": ["melt and quench on a learned NEP in LAMMPS, and an anneal on PET-MAD-S 1.6, 6 runs (98 to 102 atoms): 1,476 to 1,625 s each on 4 vCPUs (AMD EPYC).", "r²SCAN+rVV10 relaxation in VASP, 6 runs (98 to 102 atoms): 451 to 1,785 s each on 16 vCPUs (AMD EPYC, Intel Xeon).", "r²SCAN response to a field in VASP, with no result: 8,598 s on 16 vCPUs (AMD EPYC).", "r²SCAN+rVV10 elastic constants in VASP, 6 runs (98 to 102 atoms): 693 to 1,774 s each on 16 vCPUs (AMD EPYC, Intel Xeon).", "HSE06 levels in VASP, 4 runs (98 to 102 atoms): 114 to 225 s each on 16 vCPUs (AMD EPYC, Intel Xeon).", "r²SCAN optical spectrum in VASP, 4 runs (98 to 102 atoms): 529 to 780 s each on 16 vCPUs (AMD EPYC).", "r²SCAN response to a field in VASP, 3 runs (98 to 102 atoms): 1,682 to 3,262 s each on 16 vCPUs (AMD EPYC, Intel Xeon).", "r²SCAN+rVV10 force constants in VASP, 2 runs (98 to 102 atoms): 382 to 912 s each on 16 vCPUs (AMD EPYC, Intel Xeon)."]}